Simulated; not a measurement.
{"formula": "Ti3TaO8", "space_group": "P2", "property": "phonon spectrum", "method": {"name": "harmonic phonons by finite displacements in r²SCAN+U", "program": "Our DFT code for the forces and phonopy 4.13 for the dynamical matrices, with our own scripts for the force constants, their interpolation and the sums", "known_error": "In our tests of r²SCAN, 11 of 136 crystals with a measured structure had an imaginary mode, and in 7 crystals whose lowest mode was at 20i to 73i cm⁻¹, VASP's lay within 9 cm⁻¹ of it. Those tests had phonopy's usual interpolation, and not this one, which hasn't been tested against measurement. It's least sure for the softest sound waves, which it can make too stiff or too soft, above all in layers, chains or molecules."}, "notes": ["The force constants are from frozen waves at 8 distinct wavevectors, on a superlattice that is at least 9 Å across.", "The LO–TO splitting is from Born charges and ε∞ found by perturbation theory in our DFT code with PBEsol+U, on the crystal as relaxed in PBEsol+U, with a U of 4 eV on Ti, so the longitudinal modes and the highest frequency are less sure than the rest.", "The optical frequencies at Γ are without the shift of the longitudinal modes.", "The zone's boundary is listed only where a wave doubles the cell.", "A negative frequency is an imaginary one.", "Wavevectors q are in the reciprocal axes of the conventional cell.", "The values leave out spin–orbit coupling.", "The remaining notes are on the crystal's structure and ground state.", "r²SCAN+U can choose the wrong magnetic order, or give one to a crystal that really has none.", "A U can give moments to a compound with one d electron that really has none, as it does the metal SrVO₃, and VO₂, whose ions really pair."], "caution": "Some of these results are doubtful; see the notes after them.", "values": {"has_imaginary_modes": true, "most_imaginary_frequency_cm-1": -461, "most_imaginary_at": "q = (0, 1/2, 0)", "highest_frequency_cm-1": 832, "optical_frequencies_at_gamma_cm-1": [-401, 126, 150, 162, 208, 217, 227, 243, 269, 275, 286, 316, 319, 330, 343, 360, 378, 402, 406, 426, 429, 440, 449, 475, 486, 489, 505, 572, 576, 623, 640, 710, 827], "highest_longitudinal_frequency_at_gamma_cm-1": 832, "frequencies_at_zone_boundary_cm-1": {"q = (0, 1/2, 0)": [-461, 76, 87, 117, 148, 156, 205, 215, 233, 252, 257, 265, 279, 294, 322, 326, 341, 351, 355, 383, 407, 409, 423, 425, 431, 464, 469, 497, 525, 552, 571, 611, 635, 673, 777, 820], "q = (1/2, 0, 1/2)": [-455, 102, 107, 113, 126, 181, 186, 202, 230, 260, 268, 285, 286, 293, 313, 316, 326, 336, 341, 373, 386, 409, 419, 432, 447, 450, 476, 484, 489, 532, 548, 580, 706, 712, 728, 818], "q = (1/2, 0, 0)": [-454, 108, 114, 120, 160, 190, 219, 233, 239, 244, 252, 259, 279, 289, 291, 311, 331, 332, 362, 375, 393, 395, 421, 438, 457, 460, 488, 499, 507, 512, 571, 599, 655, 716, 792, 824], "q = (0, 1/2, 1/2)": [-281, 107, 113, 144, 159, 175, 224, 231, 237, 258, 268, 287, 288, 298, 313, 318, 333, 355, 369, 374, 399, 402, 420, 432, 441, 444, 488, 497, 499, 533, 563, 604, 705, 709, 731, 814], "q = (1/2, 1/2, 1/2)": [-249, 103, 117, 120, 132, 165, 180, 184, 226, 248, 275, 286, 301, 305, 318, 324, 325, 356, 373, 384, 389, 399, 401, 414, 453, 464, 480, 480, 495, 507, 566, 573, 690, 703, 738, 810], "q = (1/2, 1/2, 0)": [-246, 92, 94, 128, 165, 191, 201, 222, 240, 247, 258, 268, 299, 305, 307, 314, 329, 338, 368, 376, 407, 408, 430, 434, 450, 456, 463, 485, 517, 546, 578, 604, 609, 691, 791, 815], "q = (0, 0, 1/2)": [-217, 88, 100, 122, 144, 152, 206, 217, 231, 244, 246, 270, 282, 283, 329, 331, 351, 368, 371, 380, 393, 404, 418, 439, 447, 449, 479, 497, 509, 519, 582, 600, 697, 701, 739, 816]}, "dispersion_cm-1": {"(ζ, 0, 0)": {"ζ = 0": [-369, 0, 0, 0, 127, 150, 186, 211, 223, 229, 269, 275, 286, 300, 319, 319, 330, 343, 360, 401, 406, 411, 429, 440, 447, 452, 478, 489, 505, 572, 576, 623, 625, 710, 792, 827], "ζ = 1/4*": [-401, 68, 76, 110, 150, 161, 195, 217, 223, 231, 259, 272, 280, 303, 313, 319, 322, 335, 376, 385, 401, 403, 416, 426, 461, 464, 481, 490, 505, 532, 584, 603, 646, 712, 794, 823], "ζ = 1/2": [-454, 108, 114, 120, 160, 190, 219, 233, 239, 244, 252, 259, 279, 289, 291, 311, 331, 332, 362, 375, 393, 395, 421, 438, 457, 460, 488, 499, 507, 512, 571, 599, 655, 716, 792, 824]}, "(0, ζ, 0)": {"ζ = 0": [-401, 0, 0, 0, 126, 152, 162, 208, 217, 227, 243, 275, 283, 304, 316, 330, 331, 359, 378, 387, 402, 414, 426, 436, 449, 475, 481, 486, 503, 571, 572, 597, 640, 681, 777, 832], "ζ = 1/4*": [-424, 49, 61, 107, 124, 158, 180, 206, 214, 243, 251, 274, 287, 300, 320, 322, 337, 350, 370, 391, 395, 413, 422, 436, 439, 469, 474, 491, 515, 560, 571, 606, 637, 678, 777, 826], "ζ = 1/2": [-461, 76, 87, 117, 148, 156, 205, 215, 233, 252, 257, 265, 279, 294, 322, 326, 341, 351, 355, 383, 407, 409, 423, 425, 431, 464, 469, 497, 525, 552, 571, 611, 635, 673, 777, 820]}, "(0, 0, ζ)": {"ζ = 0": [-395, 0, 0, 0, 136, 150, 162, 212, 227, 241, 252, 269, 286, 295, 319, 329, 343, 360, 378, 390, 406, 426, 429, 440, 442, 474, 486, 489, 505, 572, 576, 613, 623, 710, 763, 827], "ζ = 1/4*": [-314, 62, 71, 112, 145, 166, 179, 207, 222, 225, 240, 270, 286, 295, 306, 342, 356, 363, 379, 389, 406, 411, 419, 439, 448, 462, 473, 487, 513, 530, 580, 615, 655, 712, 750, 822], "ζ = 1/2": [-217, 88, 100, 122, 144, 152, 206, 217, 231, 244, 246, 270, 282, 283, 329, 331, 351, 368, 371, 380, 393, 404, 418, 439, 447, 449, 479, 497, 509, 519, 582, 600, 697, 701, 739, 816]}}, "density_of_states": {"bin_width_cm-1": 50, "percent_of_modes": [0, 3, 6, 6, 9, 10, 11, 10, 9, 10, 5, 4, 2, 3, 3, 2, 3], "percent_imaginary": 2.8}, "mean_frequency_cm-1": null, "zero_point_energy_meV_per_atom": null, "vibrational_entropy_J_per_K_mol_atoms": null, "isochoric_heat_capacity_J_per_K_mol_atoms": null}, "structure": {"cell": {"a": 4.623, "b": 5.563, "c": 5.018, "beta": 89.86}, "sites": [["Ti", "1a", 0, 0, 0], ["Ti", "1b", 0, 0.6707, 0.5], ["Ti", "1c", 0.5, 0.5157, 0], ["Ta", "1d", 0.5, 0.1718, 0.5], ["O", "2e", 0.228, 0.9576, 0.653], ["O", "2e", 0.2316, 0.7202, 0.1723], ["O", "2e", 0.2813, 0.2303, 0.172], ["O", "2e", 0.2695, 0.4651, 0.6709]], "relaxed_in": "r²SCAN+U (U = 1.4 eV on Ti)", "starting_structure": "a guess, made by putting other elements into another crystal's structure, and relaxing or resizing it with learned potentials"}, "ground_state": {"method": "r²SCAN+U", "program": "our DFT code", "energy_above_hull_meV_per_atom": 13, "magnetic_order": "ferromagnetic", "kind_of_order_is_decided_in_this_method": false}, "notes_on_the_results": {"notes": ["For the interpolation, each force constant, apart from the dipoles' part, which is summed by Ewald's method, is shared among its pair's periodic images, with weights that fall as the seventh power of their distance, and the shares are then adjusted to meet Born and Huang's conditions of rotational invariance and zero stress. That leaves the modes at the superlattice's own wavevectors as they were calculated.", "There are imaginary modes at 8 of the 8 wavevectors that were calculated. The lowest calculated mode is 461i cm⁻¹ at q = (0, 1/2, 0). It has 77% of its kinetic energy on O and 22% on Ti. O moves furthest. So the crystal, as calculated, would distort at 0 K.", "The sums over the modes don't count as values, since they need every mode to be real. With every imaginary mode, which is 2.8% of all, taken as a real one of the same size, the sums over the zone give a mean frequency of 380 cm⁻¹, a zero-point energy of 70.6 meV per atom, and at 298 K an entropy of 16.8 and a heat capacity of 18.7 J/(K·mol of atoms). The lowest gap in the spectrum runs from 800 to 809 cm⁻¹.", "In a magnet with a gap, an imaginary mode of over half the spectrum's highest frequency may mean that the electrons' calculated state is itself unstable, or nearly so, to another order of charges or orbitals. Its size may then be far off, and it needn't show that the real crystal distorts.", "The forces are those of its calculated ferromagnetic order at 0 K.", "The dispersion's lines are in the reciprocal axes of the conventional cell, and run from Γ up to the wave that doubles the primitive cell. A point with * is interpolated, which is least sure for the lowest branches, and can make a real mode imaginary, or an imaginary one real. At ζ = 0 the longitudinal modes have their shift for that direction. On a superlattice under 10 Å across, a low mode with * can be off by half or more, as one was in our test of HfVGe.", "The remaining notes are on the crystal's structure and ground state.", "The magnetic order is undecided, since the lowest states are too close to rank with confidence.", "The gap depends on the order: in r²SCAN+U and on the same k-points, another state, with opposed spins and no net moment, has a gap that is 0.08 eV wider."]}, "run_times": {"this_property": ["Our DFT code, r²SCAN+U single point, 169 runs (spin-polarised): from 31 s (12 atoms, 384 k-points) to 3.7 min (24 atoms, 192 k-points) on 16 vCPUs (AMD EPYC), summing to 5.2 h.", "Our DFT code, PBEsol+U single point, 5 runs (12 atoms, spin-polarised): from 8 s (48 k-points, light settings) to 31 s (300 k-points) on 4 vCPUs (AMD EPYC), summing to 66 s.", "Our DFT code, PBEsol+U search for the lowest filling of the orbitals, 2 runs (12 atoms, 24 k-points, spin-polarised, light settings): 6 to 22 s each on 4 vCPUs (AMD EPYC).", "Our DFT code, PBEsol+U relaxation (12 atoms, 72 k-points, spin-polarised, 8 steps): 28 s on 4 vCPUs (AMD EPYC).", "Our DFT code, PBEsol+U single point with band energies, 2 runs (12 atoms, 300 k-points, spin-polarised): 13 s (bands at 15 k-points) and 22 s (bands at 127 k-points) on 16 vCPUs (AMD EPYC).", "Our DFT code, PBEsol+U DFPT permittivity and Born charges with their ground state (12 atoms, 108 k-points, 144-point k-mesh for the field's response in a reduced basis, 384-point k-mesh for the sum of the electric susceptibility, spin-polarised): 3.2 min on 16 vCPUs (AMD EPYC).", "phonopy, phonon spectrum and thermal properties from given force constants (12 atoms): 10 s on 4 vCPUs (Intel Xeon).", "phonopy, phonon spectrum and thermal properties from given force constants (12 atoms): 28 s on 1 vCPU (Intel Xeon).", "phonopy, phonon density of states from given force constants (12 atoms): 9 s on 1 vCPU (Intel Xeon).", "phonopy, phonon dispersion from given force constants (12 atoms): 1 s on 1 vCPU (Intel Xeon).", "Together these used 84 vCPU-hours."]}}